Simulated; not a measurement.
{"formula": "La2MnIr4Ge3", "space_group": "P-4m2", "property": "orbital make-up of the electronic states", "method": {"name": "r²SCAN, with Löwdin's projections of the states", "program": "our DFT code", "known_error": "In our tests on 61 crystals, our DFT code and VASP agreed within 0.05 eV on a centre and 1 point on a share nine times in ten, but another choice of orbitals often changes a share by 10 to 60% of itself, and typically moves a centre by 0.1 eV, or by 0.3 for an early metal's d and 0.7 for a metal's p."}, "notes": ["Our DFT code projects the states on free atoms' orbitals, made orthogonal by Löwdin's method, and our own script averages over energy, so counts and shares are approximate.", "A shell's centre is the mean energy of the middle 80% of its filled states, over all its element's atoms, and its marks are the means around their 10% and 90% points. Its count includes its share of the bonds, so a formally empty shell has one too.", "Energies are from the Fermi level, and states are counted down to −12 eV, or −17 for La 5d, Ge 4s and Ge 4p. A shell may have gaps between its marks, so its centre is a mean and needn't be a level. Weight in a distant band can pull a mark far out, and the centre too.", "Densities of states are of both spins, and are converged to about 5%, except beside narrow peaks and in dips. Those at the Fermi level are averaged over about 0.1 eV, so beside a steep edge they take in its tail.", "The rest of the states lies in shells that aren't named, such as most elements' outer s, or in no orbital, as between the atoms. Most metals' empty p shells aren't projected on, so their neighbours' counts and shares take in part of that weight.", "The d shell of La is wide enough to take in part of the neighbours' states, so its weight in the filled states and at the Fermi level can be too high.", "The f shell of La is empty in the free atom, so its count is mixed in from other states, and its weight in the filled states and at the Fermi level depends much on the projection.", "These states are calculated without spin–orbit coupling, which would split Ir 5d.", "The remaining notes are on the crystal's structure and ground state.", "r²SCAN can give a metal moments that are too large, or that the real one lacks, and can choose the wrong order."], "structure": {"cell": {"a": 4.231, "c": 10.432}, "sites": [["La", "2g", 0, 0.5, 0.2502], ["Mn", "1a", 0, 0, 0], ["Ir", "1c", 0.5, 0.5, 0.5], ["Ir", "1d", 0, 0, 0.5], ["Ir", "2g", 0, 0.5, 0.8675], ["Ge", "1b", 0.5, 0.5, 0], ["Ge", "2g", 0, 0.5, 0.6279]], "relaxed_in": "r²SCAN", "starting_structure": "a calculated one from the Alexandria database"}, "values": {"filled_shells": {"La 5d": {"electrons_per_atom": 2.1, "centre_eV": -2.93, "lower_mark_eV": -7.7, "upper_mark_eV": -0.4}, "La 4f": {"electrons_per_atom": 0.2, "centre_eV": -2.11, "lower_mark_eV": -4.8, "upper_mark_eV": -0.3}, "Mn 3d": {"electrons_per_atom": 5.5, "centre_eV": -3.0, "lower_mark_eV": -4.5, "upper_mark_eV": -1.2}, "Ir 5d": {"electrons_per_atom": 8.1, "centre_eV": -2.97, "lower_mark_eV": -5.0, "upper_mark_eV": -1.3}, "Ge 4s": {"electrons_per_atom": 1.4, "centre_eV": -9.48, "lower_mark_eV": -10.5, "upper_mark_eV": -4.0}, "Ge 4p": {"electrons_per_atom": 2.8, "centre_eV": -3.99, "lower_mark_eV": -6.1, "upper_mark_eV": -0.9}}, "states_at_the_fermi_level_per_eV_per_atom": 0.56, "mean_states_per_eV_per_atom_in_ranges_from_the_fermi_level": {"−1.5 to 0 eV": 0.56, "−0.3 to 0 eV": 0.52, "0 to 0.3 eV": 0.49, "0 to 1.5 eV": 0.55}, "shares_at_the_fermi_level_percent": {"Ir 5d": 30, "La 5d": 26, "Ge 4p": 23, "Mn 3d": 7, "La 4f": 3, "Ge 4s": 2, "the rest": 9}, "states_at_the_fermi_level_per_eV_per_atom_of_its_element": {"La 5d": 0.74, "La 4f": 0.086, "Mn 3d": 0.37, "Ir 5d": 0.42, "Ge 4s": 0.043, "Ge 4p": 0.43}}, "ground_state": {"method": "r²SCAN", "program": "our DFT code", "energy_above_hull_meV_per_atom": 0, "magnetic_order": "antiferromagnetic"}, "notes_on_the_results": {"notes": ["Within 1.5 eV of the Fermi level the density of states, per eV and atom and averaged over about 0.1 eV, is highest (1.00) at the lower end of that range. Within 1.5 eV of the Fermi level it is lowest (0.40) at −0.75 eV."]}, "run_times": {"this_property": ["Our DFT code, r²SCAN single point with density of states (20 atoms, 6×6×6 k-mesh, 12×12×12 k-mesh for the density of states, spin-polarised): 5.7 min on 16 vCPUs (AMD EPYC)."]}}